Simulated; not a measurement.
{"formula": "La3Au3Zn8", "space_group": "C2/m", "property": "relaxed structure and formation energy", "method": {"name": "r²SCAN", "program": "our DFT code", "known_error": "On alloys and other crystals with few anions or none in our tests, it missed measured formation enthalpies by 0.05 eV per atom and volumes by 1.5% on average. Its competing phases and elements may have used any of our builds. Put on one zero, their energies agreed within 0.13 meV per atom in nine of ten, but about one magnetic run in fifty ended in another state."}, "notes": ["A learned potential took the relaxation's first steps, and DFT finished it. No distortion of lower symmetry was looked for, except any that an order of spins or orbitals brings, so the crystal may be unstable against one.", "The values with spin–orbit coupling rest on a further run, with no atom moved. All the others leave it out. In our tests on six compounds, our DFT code and VASP differed by 0.01 eV per atom on average in the coupling's effect on the formation energy.", "The hull is built from a list of measured and predicted phases of these elements, in the same method. Most of those were relaxed by a learned potential and then loosely by DFT, which in a few left the potential's cell as it was.", "In our tests the cohesive energies of 22 transition metals missed by 0.4 eV per atom on average, and a compound carries its elements' errors in proportion.", "The states at the Fermi level are averaged over about 0.1 eV.", "A label such as La1 counts that element's sites, in the structure's order.", "The formation energy is relative to double hcp La, fcc Au and hcp Zn.", "Our list of phases has no other structure of this formula, so none was compared."], "values": {"formation_energy_eV_per_atom": -0.525, "energy_above_hull_meV_per_atom": 14, "cohesive_energy_eV_per_atom": 2.94, "band_gap_eV": 0.0, "states_at_fermi_level_per_eV_per_atom": 0.48, "unenhanced_sommerfeld_coefficient_mJ_per_K2_per_mol_of_atoms": 1.14, "density_g_per_cm3": 9.22, "volume_Å3_per_atom": 19.69, "magnetic_order": "none", "formation_energy_with_spin_orbit_eV_per_atom": -0.539, "band_gap_with_spin_orbit_eV": 0.0, "states_at_fermi_level_with_spin_orbit_per_eV_per_atom": 0.47, "dimensions_of_bonding": 3, "is_polar": false, "nearest_neighbours_Å": {"Zn–Zn": 2.58, "Au–Zn": 2.65, "La–Zn": 3.11}, "neighbours": {"La1": "12 Zn at 3.18 to 3.66 Å, 4 Au at 3.30 Å and 2 La at 3.96 Å", "La2": "11 Zn at 3.11 to 3.51 Å, 5 Au (2 at 3.25, 1 at 3.41 and 2 at 3.53 Å) and 1 La at 3.96 Å", "Au1": "8 Zn (2 at 2.66, 2 at 2.69 and 4 at 2.82 Å) and 4 La at 3.53 Å", "Au2": "5 Zn (3 at 2.65, 1 at 2.67 and 1 at 2.83 Å) and 5 La (2 at 3.25, 2 at 3.30 and 1 at 3.41 Å)", "Zn1": "5 Zn (2 at 2.58, 1 at 2.84 and 2 at 2.88 Å), 1 Au at 2.66 Å and 4 La (2 at 3.13, 1 at 3.18 and 1 at 3.27 Å)", "Zn2": "4 Au (2 at 2.65, 1 at 2.69 and 1 at 2.83 Å), 2 Zn at 2.92 Å and 4 La (2 at 3.11, 1 at 3.20 and 1 at 3.51 Å)", "Zn3": "4 Zn (2 at 2.58, 1 at 2.59 and 1 at 2.84 Å), 1 Au at 2.65 Å and 5 La (2 at 3.14, 1 at 3.24 and 2 at 3.41 Å)", "Zn4": "5 Zn (1 at 2.59, 2 at 2.88 and 2 at 2.92 Å), 3 Au (1 at 2.67 and 2 at 2.82 Å) and 4 La (1 at 3.21, 1 at 3.22 and 2 at 3.66 Å) [1 more Zn at 3.41 Å]"}, "shortest_distances_of_other_pairs_Å": {"Au–Au": 3.89}, "lowest_mixture_of_other_formulas": [{"formula": "La3Zn22", "space_group": "I4_1/amd", "share_of_atoms": 0.496, "formation_energy_eV_per_atom": -0.314, "structure_is_from": "the Materials Project"}, {"formula": "La3Au4Zn2", "space_group": "C2/m", "share_of_atoms": 0.393, "formation_energy_eV_per_atom": -0.798, "structure_is_from": "OQMD"}, {"formula": "La3Au5Zn6", "space_group": "Immm", "share_of_atoms": 0.111, "formation_energy_eV_per_atom": -0.622, "structure_is_by_analogy": true}], "energy_above_that_mixture_meV_per_atom": 14}, "structure": {"cell": {"a": 16.018, "b": 4.49, "c": 9.186, "beta": 123.43}, "sites": [["La", "2a", 0, 0, 0], ["La", "4i", 0.296, 0, 0.3029], ["Au", "2c", 0, 0, 0.5], ["Au", "4i", 0.3443, 0, 0.9849], ["Zn", "4i", 0.1341, 0, 0.4147], ["Zn", "4i", 0.1369, 0, 0.846], ["Zn", "4i", 0.3396, 0, 0.692], ["Zn", "4i", 0.4992, 0, 0.6847]], "relaxed_in": "r²SCAN", "before_relaxation": {"source": "a calculated one from the Alexandria database", "space_group": "C2/m", "cell": {"a": 16.18, "b": 4.536, "c": 9.256, "beta": 123.6}, "sites": [["La", "2a", 0, 0, 0], ["La", "4i", 0.2956, 0, 0.301], ["Au", "2c", 0, 0, 0.5], ["Au", "4i", 0.3449, 0, 0.9839], ["Zn", "4i", 0.1357, 0, 0.4184], ["Zn", "4i", 0.1379, 0, 0.8468], ["Zn", "4i", 0.3379, 0, 0.6897], ["Zn", "4i", 0.4983, 0, 0.6843]]}}, "notes_on_the_results": {"notes": ["No lower state came from starting with parallel or opposed spins."]}, "run_times": {"relaxation_and_ground_state": ["The learned potential PET-MAD, first guess at the structure, which DFT may not use (14 atoms): 14 s on 4 vCPUs (AMD EPYC).", "Our DFT code, r²SCAN single point, 4 runs (14 atoms): from 19 s (135 k-points, light settings) to 29 s (40 k-points, spin-polarised) on 4 vCPUs (AMD EPYC), summing to 89 s.", "Our DFT code, r²SCAN single point, 9 runs: from 13 s (14 atoms, 135 k-points, spin-polarised, light settings) to 39 s (28 atoms, 72 k-points, spin-polarised, light settings) on 16 vCPUs (AMD EPYC), summing to 3.1 min.", "Our DFT code, r²SCAN relaxation, 2 runs (14 atoms): 16 s (135 k-points, 6 steps) and 27 s (324 k-points, 4 steps) on 16 vCPUs (AMD EPYC).", "Our DFT code, r²SCAN single point with band energies (14 atoms, 189 k-points, bands at 214 k-points): 27 s on 16 vCPUs (AMD EPYC).", "Our DFT code, r²SCAN single point with density of states (14 atoms, 108 k-points, 864-point k-mesh for the density of states): 18 s on 16 vCPUs (AMD EPYC).", "Our DFT code, r²SCAN+SOC single point with density of states (14 atoms, 108 k-points, 864-point k-mesh for the density of states): 63 s on 16 vCPUs (AMD EPYC).", "Together these used 97 vCPU-minutes."]}}